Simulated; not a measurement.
{"material": "amorphous Si₂₈Se₇₂", "family": "infrared chalcogenide glasses", "design": {"base": "Se", "second": "Si", "second_percent": 28, "third": null, "third_percent": 0, "fourth": null, "fourth_percent": 0}, "nominal_atomic_percent": {"Se": 72.0, "Si": 28.0}, "method": "A learned potential (a NEP) cooled 6 melts of about 100 atoms (starting temperature 1200 K) at 0.7 K/ps, under 0.3 GPa, and another, PET-MAD, annealed them. r²SCAN+rVV10 then relaxed each glass's atoms and volume at 0 K. The melts were cooled under a load, which was chosen to bring six trial glasses near their measured densities. So fast a quench leaves more disorder than a real glass has, and the composition may really crystallise or unmix. VASP then calculated the cells in r²SCAN+rVV10 at one k-point, without spin. A cell counts as relaxed if no force is over 0.15 eV/Å. A learned potential proposes how the ions follow a strain or a field, and directions in which it slides are pinned. That can leave one cell's modulus a fifth too high. The moduli are Voigt's averages, an upper bound. Neighbours are counted within 0.4 Å of the sum of their covalent radii but not across four-membered rings, and their means are over the atoms. The mean bond length averages each kind of bond's median. The formation energy is from the elements' crystals and molecules, whose runs had their own cutoff and k-meshes, with no correction. The electrons' responses are plain r²SCAN's. The spectrum is of independent electrons on a finer mesh, with the empty bands raised by HSE06's shift. Tauc's line is fitted where α is 100,000 to 400,000 per cm. The index is at 1550 nm, from that spectrum alone. The index leaves out the defects' absorption, below the Tauc gap or under 0.25 eV in r²SCAN. A nearly gapless cell's index can be a fifth from the others'.", "check_against_measurements": {"summary": "Against measurements on chalcogenide films and glasses, this method's mean error, and its root-mean-square error in a change, were: density 3% low and 4% (32 cases, and 1 with no value); Young's modulus 14% low and 20% (32 cases); index 7% high and 11% (18 cases); dielectric constant κ 4% high and 24% (8 cases, and 2 with no value); Tauc gap 22% low and 29% (27 cases). Over amorphous materials of all sorts, they were 1% high and 2% for 50 bond lengths, and 1% high and 13% for 53 coordination numbers. Between like materials the Tauc gap did no better than predicting no change. There were too few cases to judge dielectric constant κ. No formation energy or thermal conductivity was compared.", "properties": {"density": {"bar": "met", "least_change_taken_as_resolved": "10%"}, "Young's modulus": {"bar": "missed, with an error in a change of 20%, against a bar of 13% and 44% for predicting no change", "least_change_taken_as_resolved": "22%"}, "refractive index": {"bar": "missed, with an error in a change of 11%, against a bar of 3.5% and 22% for predicting no change", "least_change_taken_as_resolved": "13%"}, "mean bond length": {"bar": "missed, with an error in a change of 2.7% among films, against a bar of 2% and 22% for predicting no change", "least_change_taken_as_resolved": "4%"}, "mean coordination number": {"bar": "missed, with an error in a change of 13% (15% among films), against a bar of 10% and 69% for predicting no change", "least_change_taken_as_resolved": "17%"}}, "failed": {"Tauc gap, between like materials": "an error in a change of 29%, against a bar of 9% and 24% for predicting no change"}}, "remarks": ["Tauc's line is fitted to the cells' mean r²SCAN spectrum of independent electrons, raised by that much, where α is 100,000 to 400,000 cm⁻¹."], "density_g_per_cm3": {"mean": 3.472, "standard_error": 0.042, "cells": 6}, "youngs_modulus_gpa": {"mean": 12.759, "standard_error": 0.877, "cells": 6}, "refractive_index": {"mean": 2.157, "standard_error": 0.009, "cells": 4}, "static_dielectric_constant": {"mean": 6.069, "standard_error": 0.133, "cells": 4}, "tauc_gap_ev": {"mean": 2.284, "standard_error": 0.056, "cells": 4}, "mean_coordination": {"mean": 2.563, "standard_error": 0.003, "cells": 6}, "mean_bond_length_angstrom": {"mean": 2.3, "standard_error": 0.001, "cells": 6}, "formation_energy_ev_per_atom": {"mean": -0.334, "standard_error": 0.002, "cells": 6}, "reuss_lower_bound_on_youngs_modulus_gpa": 10.028, "neighbours": {"Se": {"Se": {"number": 0.454, "median_distance_angstrom": 2.377}, "Si": {"number": 1.551, "median_distance_angstrom": 2.289}}, "Si": {"Se": {"number": 3.988, "median_distance_angstrom": 2.289}}}, "spectrum": {"note": "Near and below the gap it includes the defect states that so fast a quench leaves.", "photon_energy_ev": [1.3, 1.8, 2.3, 2.8, 3.3, 3.8, 4.3, 4.8, 5.3], "epsilon_2": [0.007, 0.091, 0.152, 0.635, 1.572, 2.625, 3.717, 4.255, 4.988]}, "notes_on_the_results": {"remarks": ["HSE06's highest filled and lowest empty levels at Γ, which may be a defect's, lie 0.75, 2.52, 2.32, 2.28 eV apart in the cells. It puts the six levels on each side of the gap 0.68 eV further apart, on average, than r²SCAN does.", "The cells' own indices are 2.176, 2.153, 2.163, 2.135, and those cells' mean density is 3.465 g/cm³."]}, "run_times": ["melt and quench on a learned NEP in LAMMPS, and an anneal on PET-MAD-S 1.6, 6 runs (100 atoms): 852 to 1,388 s each on 4 vCPUs (AMD EPYC).", "r²SCAN+rVV10 relaxation in VASP, 6 runs (100 atoms): 338 to 1,317 s each on 16 vCPUs (AMD EPYC, Intel Xeon).", "r²SCAN response to a field in VASP, 4 runs (100 atoms): 1,826 to 3,487 s each on 16 vCPUs (AMD EPYC).", "r²SCAN+rVV10 force constants in VASP, 4 runs (100 atoms): 568 to 678 s each on 16 vCPUs (AMD EPYC).", "r²SCAN+rVV10 elastic constants in VASP, 6 runs (100 atoms): 761 to 1,669 s each on 16 vCPUs (AMD EPYC).", "HSE06 levels in VASP, 4 runs (100 atoms): 177 to 653 s each on 16 vCPUs (AMD EPYC).", "r²SCAN optical spectrum in VASP, 4 runs (100 atoms): 422 to 841 s each on 16 vCPUs (AMD EPYC, Intel Xeon)."]}